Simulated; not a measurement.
{"formula": "SrCu3Pd4O12", "space_group": "Im-3", "property": "relaxed structure and formation energy", "method": {"name": "r²SCAN+U (U = 3 eV on Cu)", "program": "dft", "known_error": "On oxides, oxysalts and halides of mono- and divalent Cu in our tests, each left out of the fit of its elements' energies, it missed measured formation enthalpies by 0.02 eV per atom on average. Its competing phases and elements may have used any of our builds. Put on one zero, their energies agreed within 0.13 meV per atom in nine of ten, but about one magnetic run in fifty ended in another state."}, "notes": ["A learned potential took the relaxation's first steps, and DFT finished it. No distortion of lower symmetry was looked for, except any that an order of spins or orbitals brings, so the crystal may be unstable against one.", "The hull is built from a list of measured and predicted phases of these elements, in the same method. Most of those were relaxed by a learned potential and then loosely by DFT, which in a few left the potential's cell as it was.", "The energies of the metals with a U, and of O₂, F₂ and Cl₂, each have a shift that is fitted to measured formation enthalpies.", "Our list of phases has no other structure of this formula, so none was compared.", "r²SCAN+U can choose the wrong magnetic order, or give one to a crystal that really has none."], "caution": "Some of these results are doubtful; see the notes after them.", "structure": {"cell": {"a": 7.496}, "sites": [["Sr", "2a", 0, 0, 0], ["Cu", "6b", 0, 0.5, 0.5], ["Pd", "8c", 0.25, 0.25, 0.25], ["O", "24g", 0, 0.1734, 0.3101]], "relaxed_in": "r²SCAN+U (U = 3 eV on Cu)", "before_relaxation": {"source": "a calculated one from the Alexandria database", "space_group": "Im-3", "cell": {"a": 7.615}, "sites": [["Sr", "2a", 0, 0, 0], ["Cu", "6b", 0, 0.5, 0.5], ["Pd", "8c", 0.25, 0.25, 0.25], ["O", "24g", 0, 0.1667, 0.3151]]}}, "values": {"formation_energy_eV_per_atom": -0.922, "energy_above_hull_meV_per_atom": 10, "band_gap_eV": 0.0, "states_at_fermi_level_per_eV_per_atom": 0.13, "unenhanced_sommerfeld_coefficient_mJ_per_K2_per_mol_of_atoms": 0.3, "density_g_per_cm3": 7.06, "volume_Å3_per_atom": 10.53, "magnetic_order": "ferromagnetic", "kind_of_order_is_decided_in_this_method": false, "net_moment_μB_per_formula_unit": 3.0, "dimensions_of_bonding": 3, "is_polar": false, "nearest_neighbours_Å": {"Cu–O": 1.93, "Pd–O": 2.01, "Sr–O": 2.66}, "neighbours": {"Sr": "12 O at 2.66 Å [SrO₁₂ icosahedron]", "Cu": "4 O at 1.93 Å [CuO₄ square, angles 85 to 95°]", "Pd": "6 O at 2.01 Å [PdO₆ octahedron]", "O": "1 Cu at 1.93 Å, 2 Pd at 2.01 Å and 1 Sr at 2.66 Å"}, "shortest_distances_of_other_pairs_Å": {"Sr–Pd": 3.25, "Cu–Pd": 3.25, "Sr–Cu": 3.75, "Cu–Cu": 3.75, "Pd–Pd": 3.75}, "lowest_mixture_of_other_formulas": [{"formula": "CuPd3O6", "space_group": "Cmmm", "share_of_atoms": 0.417, "formation_energy_eV_per_atom": -0.661, "structure_is_from": "OQMD"}, {"formula": "Sr2Pd3O8", "space_group": "C2/m", "share_of_atoms": 0.325, "formation_energy_eV_per_atom": -1.48, "structure_is_from": "Alexandria"}, {"formula": "CuO", "space_group": "C2/c", "share_of_atoms": 0.217, "formation_energy_eV_per_atom": -0.813, "structure_is_from": "the Materials Project"}, {"formula": "O2", "share_of_atoms": 0.042}], "energy_above_that_mixture_meV_per_atom": 10}, "notes_on_the_results": {"notes": ["The states at the Fermi level are averaged over about 0.1 eV. Its bands overlap so little that this average may be what gives it most of them, so they and the Sommerfeld coefficient are only rough.", "Through its 12 O, Sr shares faces with 8 Pd, and edges with 6 Cu. Through its 4 O, Cu shares edges with 2 Sr, and corners with 8 Pd. Through its 6 O, Pd shares faces with 2 Sr, and corners with 6 Cu and 6 Pd (Pd–O–Pd 137°).", "The formation energy is relative to fcc Sr (ferromagnetic in r²SCAN, unlike the real metal; the moments lower that metal by about 8 meV per Sr atom), Cu's fitted energy, fcc Pd (ferromagnetic in r²SCAN, unlike the real metal; the moments lower that metal by about 10 meV per Pd atom) and O₂'s fitted energy.", "The relaxed crystal is itself among the listed phases, one from Alexandria.", "The magnetic order is undecided, since the lowest states are too close to rank with confidence.", "Occupations of the d shells' natural orbitals, out of 1 for each spin, with U = 3 eV on Cu: Cu, majority 1.00, 0.99 × 2, 0.98, 0.96 and minority 0.99 × 3, 0.98, 0.38.", "The electrons with a U may settle in several states, and this is the lowest that a search found in this cell.", "It has no gap, as the valence and conduction bands overlap, by at least 0.06 eV.", "The crystal comes out as a metal with its U, which suits insulators: a U favours moments, and an order of charges or orbitals that would open a gap can be missed."]}, "run_times": {"relaxation_and_ground_state": ["The learned potential PET-MAD, first guess at the structure, which DFT may not use (20 atoms): 15 s on 4 vCPUs (AMD EPYC).", "r²SCAN+U single point, 9 runs (20 atoms): from 12 s (3×3×3 k-mesh, spin-polarised, light settings) to 53 s (8×8×8 k-mesh) on 4 vCPUs (Intel Xeon), summing to 3.8 min.", "r²SCAN+U single point, 7 runs (spin-polarised): from 9 s (20 atoms, 5×5×5 k-mesh, light settings) to 56 s (40 atoms, 256 k-points) on 16 vCPUs (AMD EPYC), summing to 2.7 min.", "r²SCAN+U search for the lowest filling of the orbitals, 2 runs (20 atoms, 3×3×3 k-mesh, spin-polarised, light settings): 23 to 25 s each on 4 vCPUs (Intel Xeon).", "r²SCAN+U relaxation, 2 runs (20 atoms, 6×6×6 k-mesh, 6 steps): 8 s and 23 s (spin-polarised) on 16 vCPUs (AMD EPYC).", "r²SCAN+U single point with band energies, 3 runs (20 atoms, 8×8×8 k-mesh, spin-polarised): from 14 s (bands at 16 k-points) to 35 s (bands at 214 k-points) on 16 vCPUs (AMD EPYC), summing to 68 s.", "Together these used 89 vCPU-minutes."]}}